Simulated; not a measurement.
{"formula": "C21H24O11", "space_group": "P1", "property": "spin–orbit splittings at the band edges", "method": {"name": "r²SCAN with spin–orbit coupling", "program": "dft", "known_error": "In our tests on 11 semiconductors with no atom heavier than tellurium, r²SCAN's split-off energies were typically 5% under the measured ones (in Carrier and Wei, arXiv:cond-mat/0403409), while its gaps are usually too narrow, and its spin splittings have had only one test against measurement (Sakano et al., arXiv:1205.3005)."}, "notes": ["The bands, and so the gap, were made self-consistent with spin–orbit coupling, with no atom moved.", "Coordinates of k are in the reciprocal axes of the conventional cell.", "The remaining notes are on the crystal's structure and ground state.", "In a crystal of molecules, the gap in r²SCAN+rVV10 was typically 35 to 45% narrower than by G₀W₀ in our tests."], "structure": {"cell": {"a": 5.648, "b": 8.773, "c": 11.314, "alpha": 102.1, "beta": 92.63, "gamma": 104.29}, "sites": [["C", "1a", 0, 0, 0], ["C", "1a", -0.001, 0.5835, 0.4018], ["C", "1a", 0.023, 0.2454, 0.1638], ["C", "1a", 0.0678, 0.9201, 0.098], ["C", "1a", 0.0895, 0.2525, 0.6298], ["C", "1a", 0.1395, 0.6625, 0.026], ["C", "1a", 0.189, 0.6632, 0.5074], ["C", "1a", 0.2038, 0.0485, 0.208], ["C", "1a", 0.3364, 0.5794, 0.9969], ["C", "1a", 0.4554, 0.0442, 0.3786], ["C", "1a", 0.5093, 0.209, 0.434], ["C", "1a", 0.6052, 0.9487, 0.4048], ["C", "1a", 0.632, 0.3048, 0.818], ["C", "1a", 0.6492, 0.2578, 0.9363], ["C", "1a", 0.6922, 0.7416, 0.7068], ["C", "1a", 0.7163, 0.277, 0.5162], ["C", "1a", 0.8116, 0.0185, 0.4872], ["C", "1a", 0.8696, 0.183, 0.5435], ["C", "1a", 0.8732, 0.1302, 0.0494], ["C", "1a", 0.8982, 0.8596, 0.7917], ["C", "1a", 0.9009, 0.3712, 0.2244], ["H", "1a", 0.1642, 0.0528, 0.9606], ["H", "1a", 0.1502, 0.5947, 0.5781], ["H", "1a", 0.1927, 0.165, 0.6452], ["H", "1a", 0.1813, 0.7864, 0.5451], ["H", "1a", 0.2034, 0.3051, 0.1403], ["H", "1a", 0.2553, 0.4543, 0.9502], ["H", "1a", 0.3712, 0.6597, 0.482], ["H", "1a", 0.3772, 0.1199, 0.1849], ["H", "1a", 0.4676, 0.6422, 0.9441], ["H", "1a", 0.3889, 0.2808, 0.4126], ["H", "1a", 0.4396, 0.5816, 0.0817], ["H", "1a", 0.4848, 0.3633, 0.8119], ["H", "1a", 0.5319, 0.7906, 0.7098], ["H", "1a", 0.5623, 0.8224, 0.3586], ["H", "1a", 0.5928, 0.1944, 0.7462], ["H", "1a", 0.6384, 0.6285, 0.7366], ["H", "1a", 0.6886, 0.0753, 0.0701], ["H", "1a", 0.744, 0.7197, 0.6146], ["H", "1a", 0.7598, 0.4038, 0.5615], ["H", "1a", 0.7324, 0.3165, 0.26], ["H", "1a", 0.807, 0.3819, 0.8045], ["H", "1a", 0.8602, 0.4431, 0.1624], ["H", "1a", 0.9316, 0.9457, 0.5069], ["H", "1a", 0.9053, 0.8439, 0.1254], ["O", "1a", 0.053, 0.1505, 0.2495], ["O", "1a", 0.0756, 0.4721, 0.3239], ["O", "1a", 0.0933, 0.9289, 0.7642], ["O", "1a", 0.1597, 0.3942, 0.6839], ["O", "1a", 0.2318, 0.8252, 0.0541], ["O", "1a", 0.2518, 0.9684, 0.2975], ["O", "1a", 0.4982, 0.2541, 0.0089], ["O", "1a", 0.7988, 0.6087, 0.3883], ["O", "1a", 0.8333, 0.8804, 0.9067], ["O", "1a", 0.8561, 0.2102, 0.9523], ["O", "1a", 0.9246, 0.5976, 0.0277]], "relaxed_in": "r²SCAN+rVV10", "starting_structure": "a measured one from the Crystallography Open Database"}, "values": {"r²SCAN_gap_without_the_coupling_eV": 3.56, "r²SCAN_gap_with_the_coupling_eV": 3.56, "valence_top_at": "near k = (0.12, 0.25, 0.17)", "conduction_bottom_at": "zone-boundary point k = (0.5, 0, 0)", "valence_spin_splitting_meV": 3, "conduction_spin_splitting_meV": 0, "conduction_spin_splitting_coefficient_α_eV_Å": "under 0.05"}, "ground_state": {"method": "r²SCAN+rVV10", "program": "dft", "energy_above_hull_meV_per_atom": 222, "magnetic_order": "none"}, "notes_on_the_results": {"notes": ["Without the coupling, neither edge is a threefold level that lies clear of the other bands, so no split-off energy is given.", "Spins at the valence edge: the band's two branches lie 3.1 meV apart. The edge is a valley away from the k-points at which time reversal makes them meet, so it has no linear coefficient.", "Spins at the conduction edge: the band's two branches lie within 1 meV of each other. Near the zone-boundary point k = (0.5, 0, 0) they have no splitting that is linear in k, or one with a coefficient under 0.05 eV Å.", "The remaining notes are on the crystal's structure and ground state.", "Its volume ends 6% smaller than in the measured structure from which it began. The calculation leaves out thermal and zero-point expansion."]}, "run_times": {"this_property": ["r²SCAN single point, 2 runs (56 atoms): 11 s (24 k-points) and 31 s (84 k-points) on 16 vCPUs (Intel Xeon).", "r²SCAN single point with band energies, 2 runs (56 atoms, 24 k-points): 18 s (bands at 23 k-points) and 38 s (bands at 110 k-points) on 16 vCPUs (AMD EPYC).", "r²SCAN+SOC single point with band energies (56 atoms, 24 k-points, with a search for the band edges over many further k-points): 88 s on 16 vCPUs (AMD EPYC).", "Together these used 50 vCPU-minutes."]}}